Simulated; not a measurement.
{"formula": "Ca2YZn", "space_group": "P4mm", "property": "optical response and colour of a metal", "method": {"name": "r²SCAN", "program": "dft", "known_error": "In our tests on 21 metals, its reflectance near 633 nm missed the measured one by 4 percentage points in the median, but by 19 to 28 in copper, TiN and AuAl₂, and in an earlier test by 38 in VN."}, "notes": ["The spectrum is that of independent particles, without local fields or spin–orbit coupling. The free electrons' damping isn't calculated, but taken as 0.1 eV. The transitions between bands are smeared by 0.1 eV, and their lifetimes, which would smooth peaks and dips, are left out.", "A reflectance is a flat surface's at normal incidence, and the colour is that of its mirror reflection in daylight. They and ε are means over polarisations. The film is free-standing and has that mean ε, and the sunlight is AM1.5G. The sphere is far smaller than the wavelength, and a value for a range is a mean over photon energy.", "These are the figures of the magnetic order that is given, and can change much with that order. The plasma energy and colour can be far off if the moments are false.", "The lowest plasmon is taken as the first energy at which ε₁ rises through zero with an ε₂ under 2, or under 5 if that zero is sharp. The strongest peak of energy loss can lie far higher. Over 8 eV ε₁ often grazes zero, so the plasmon can be many eV wide, and another zero could have counted. Its energy hasn't been tested against measurement."], "caution": "The crystal's structure or ground state is in some doubt; see the notes after the results.", "values": {"unscreened_plasma_energy_of_free_electrons_eV": 2.32, "polarisation_of_plasmon_and_onset": "none, as they are those of the mean ε", "lowest_plasmon_eV": 10.71, "interband_onset_eV": null, "reflectance_percent": {"450 nm": 51, "550 nm": 60, "633 nm": 68, "650 nm": 68}, "permittivity_at_633_nm": {"ε1": -10, "ε2": 11}, "interband_ε2": {"0.5 eV": 74, "0.75 eV": 62, "1 eV": 41, "1.25 eV": 21, "1.5 eV": 16, "2 eV": 9.5, "3 eV": 4.2, "5 eV": 4.0}, "plasmonic_quality_−ε1/ε2_at_633_nm": 0.96, "colour_CIELAB": {"L*": 82, "a*": 3, "b*": 9, "C*": 10}, "sunlight_absorbed_by_an_opaque_piece_percent": 38, "daylight_through_a_10_nm_film_percent": 45, "width_of_hyperbolic_range_eV": 0.0, "absorption_of_a_small_sphere_in_water_um2_per_um3": {"400 to 700 nm": 39, "700 to 1350 nm": 6.3}, "mean_interband_ε2_from_800_to_2500_nm": 42}, "structure": {"cell": {"a": 3.658, "c": 9.47}, "sites": [["Ca", "1a", 0, 0, 0], ["Ca", "1b", 0.5, 0.5, 0.3329], ["Y", "1a", 0, 0, 0.6337], ["Zn", "1b", 0.5, 0.5, 0.799]], "relaxed_in": "r²SCAN", "starting_structure": "a calculated one from the Alexandria database"}, "ground_state": {"method": "r²SCAN", "program": "dft", "energy_above_hull_meV_per_atom": 60, "magnetic_order": "ferromagnetic"}, "notes_on_the_results": {"notes": ["The free electrons' plasma energy is 2.32 eV (2.3 across c and 2.4 along c). The mean ε₁ first rises through zero at 0.24 eV, but with an ε₂ of 60 that is too damped to count as a plasmon. The lowest zero that is sharp, or has little loss, is the plasmon at 10.71 eV.", "Up to 8 eV, the mean ε₂ of the transitions between bands has local peaks of 77 at 0.6 eV and 4.8 at 6.2 eV. It is already over 1 at 0.3 eV, the lowest energy that is looked at, so no onset is given. A clear window, in which it stays under 1 just above the plasmon, is looked for only where the plasmon lies under 5 eV.", "At 633 nm, depending on the polarisation, it reflects 69% across c and 65% along c, a contrast of 4 points.", "Between 0.5 and 5 eV, a small sphere of it in water absorbs with its most prominent peak at 3.08 eV, where its cross-section for each volume is 73 μm² per μm³ and ε is −2.6 + 3.8i for the polarisation that absorbs most. The sphere's plasmon needs ε₁ near −3.5 and a small ε₂.", "From 3.92 eV to 5.03 eV, ε₁ is negative for one polarisation and positive for another, and that is the widest of several such stretches. But to count as hyperbolic it has to be larger in size than ε₂ in both, and no such range is 0.05 eV wide. Within that stretch it comes nearest at 4.78 eV, where ε is −0.79 + 3.8i across c and 0.95 + 4.5i along c.", "The remaining notes are on the crystal's structure and ground state.", "DFT often gives a metal weak moments that the real one lacks, so this one's may not be real."]}, "run_times": {"this_property": ["r²SCAN single point with independent-particle optics (4 atoms, 1,620 k-points, 405-point k-mesh for the optics, 73 bands, k·p interpolation between the k-points, spin-polarised): 2.5 min on 4 vCPUs (AMD EPYC)."]}}